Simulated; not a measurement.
{"formula": "HfVGe", "space_group": "P4/nmm", "property": "plasma frequency and Fermi velocity", "method": {"name": "r²SCAN", "program": "The DFT code and BoltzTraP2 26.3.1", "known_error": "In our tests on 28 metals, its plasma frequencies missed the measured ones by 13% in the median and were mostly too high, most of all in the magnets Fe and FeSn, at 1.7 and 2.6 times the measured."}, "notes": ["BoltzTraP2 interpolated the bands from 670 irreducible k-points. The sums over the Fermi surface are at 300 K, without spin–orbit coupling. The plasma frequency is Drude's, unscreened. All electrons are taken to have one mean free path λ, which isn't calculated. Correlations that make electrons heavier are left out.", "These are the figures of the magnetic order that is given, and can change much with that order."], "caution": "The crystal's structure or ground state is in some doubt; see the notes after the results.", "values": {"plasma_frequency_eV": 3.44, "rms_fermi_velocity_1e5_m_per_s": 4.25, "resistivity_times_mean_free_path_1e-16_ohm_m2": 18.7, "lowest_plasma_frequency_eV": 2.1, "highest_plasma_frequency_eV": 3.95, "resistivity_times_mean_free_path_along_best_axis_1e-16_ohm_m2": 14.4, "resistivity_times_mean_free_path_along_worst_axis_1e-16_ohm_m2": 47.4}, "structure": {"origin_choice": 2, "cell": {"a": 3.691, "c": 7.26}, "sites": [["Hf", "2c", 0.25, 0.25, 0.3622], ["V", "2a", 0.75, 0.25, 0], ["Ge", "2c", 0.25, 0.25, 0.7495]], "relaxed_in": "r²SCAN", "starting_structure": "a calculated one from the Open Quantum Materials Database"}, "ground_state": {"method": "r²SCAN", "program": "dft", "energy_above_hull_meV_per_atom": 0, "magnetic_order": "antiferromagnetic", "kind_of_order_is_decided_in_this_method": false}, "notes_on_the_results": {"notes": ["The plasma frequency is 3.95 eV in the ab plane and 2.10 along c, with a root mean square of 3.44.", "The resistivity times λ is 14.4 × 10⁻¹⁶ Ω m² in the ab plane and 47.4 along c, with a harmonic mean of 18.7.", "The remaining notes are on the crystal's structure and ground state.", "The magnetic order is undecided, since the lowest states are too close to rank with confidence. Only some starts reach its moments, and DFT often gives such a metal moments that the real one lacks, so this one's may not be real."]}, "run_times": {"this_property": ["r²SCAN single point with band energies, 7 runs (12 atoms, 484 k-points, spin-polarised): from 17 s (bands at 56 k-points) to 87 s (bands at 320 k-points) on 16 vCPUs, summing to 5.6 min.", "BoltzTraP2, band interpolation and Boltzmann transport, 4 runs (12 atoms, 18 bands): from 4 s (56 irreducible k-points) to 8 s (670 irreducible k-points) on 4 vCPUs (AMD EPYC), summing to 21 s.", "Together these used 92 vCPU-minutes."]}}